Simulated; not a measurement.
{"formula": "BiCuPdSe3", "space_group": "P2_12_12_1", "property": "point defect", "of": {"defect": "interstitial Se"}, "method": {"name": "HSE06 supercell at one k-point, with the atoms held where r²SCAN left them after a search in PBEsol, and corrected for its size", "program": "VASP 6.6.1, with our DFT code for the band gap and the permittivities, and pydefect 0.10.1 for the correction"}, "notes": ["Charges from +2 to −2 were calculated, in a supercell of 48 atoms whose images lie 9.5 Å apart. There, at one mean-value k-point, away from Γ, VASP relaxed 17 defect structures with PBEsol, and then, with r²SCAN, the best at each charge that the defect held. A relaxation stops, often at its first step in the second functional, once it is predicted to gain under 4 meV more in the first or 8 meV in the second, and that gain is counted. One that runs out of steps may have up to 50 meV left. The size correction (after Kumagai and Oba) uses a static permittivity of 29 to 35 by axis, from our DFT code's perturbation theory with r²SCAN. That functional gives this crystal a direct gap of only 0.53 eV, so the permittivity is a rough one, from a coarse k-mesh that avoids the points of high symmetry.", "Only its likeliest places were calculated, so a lower one may have been missed. Only the nearest neighbours are listed, so longer bonds may be left out.", "The remaining notes are on the crystal's structure and ground state.", "r²SCAN puts Cu's and Ag's filled d levels too high, so such a compound's gap is typically 0.6 to 1.1 eV too narrow, and can close."], "caution": "Some of these results are doubtful; see the notes after them.", "values": {"host_band_gap_eV": 1.0}, "structure": {"cell": {"a": 5.125, "b": 8.054, "c": 13.437}, "sites": [["Bi", "4a", 0.0879, 0.1216, 0.1326], ["Cu", "4a", 0.0301, 0.1147, 0.4393], ["Pd", "4a", 0.0068, 0.6342, 0.7503], ["Se", "4a", 0.2284, 0.1331, 0.9124], ["Se", "4a", 0.2331, 0.6331, 0.9142], ["Se", "4a", 0.2463, 0.3822, 0.7026]], "relaxed_in": "r²SCAN", "starting_structure": "a measured one from the Crystallography Open Database"}, "ground_state": {"method": "r²SCAN", "program": "our DFT code", "energy_above_hull_meV_per_atom": 0, "magnetic_order": "none"}, "notes_on_the_results": {"notes": ["VASP then ran HSE06 on three of the defect's structures and on the perfect cell, with the atoms held. Those are the states that were stable in r²SCAN or might become so, and the hybrid hasn't tested any other charge. The valence-band top is the perfect cell's highest level, moved by r²SCAN's step from its k-point to the true top, and the gap of 1.0 eV is HSE06's by our DFT code. These values leave out spin–orbit coupling, which narrows the ground state's gap by 0.09 eV.", "A charge of +2 isn't counted, since its last carriers may belong to the host, and stay near the defect only in so small a cell. But it may be a real state of the defect.", "As the Fermi level rises through the gap, the defect's charge seems to go from +2 to 0. (+2/0) isn't settled, and came out 0.39 eV above the valence-band top and 0.61 eV below the conduction-band bottom. It takes more than one electron at once, but there the charge +1 lies 0.07 eV higher, so near that a negative U isn't shown. No negative state was found to be stable in the gap.", "Counting from the valence-band top, the study from r²SCAN's energies, in the same gap, has (+1/0) at 0.44 eV.", "At a charge of 0, it has 2 Se at 2.44 to 2.96 Å, 2 Cu at 2.53 to 2.88 Å, 1 Bi at 2.68 Å and 1 Pd at 2.92 Å, and one Bi atom has moved 0.9 Å away from it. At a charge of +2, it has 2 Se at 2.41 to 2.69 Å, 1 Cu at 2.63 Å and 1 Bi at 2.84 Å.", "The remaining notes are on the crystal's structure and ground state.", "The ground state's band edges weren't searched for again with spin–orbit coupling, so its gap with that may be too wide."], "on_the_method": {"known_error": "This sort of defect wasn't checked systematically, but donors' levels deeper than 0.1 eV were 0.3 eV from measured ones on average, and anion vacancies' 0.5 eV."}}, "run_times": {"this_property": ["Our DFT code, HSE06 single point with band energies (24 atoms, 30 k-points, bands at 9 k-points): 12 min on 32 vCPUs (AMD EPYC).", "Our DFT code, r²SCAN single point with band energies (24 atoms, 54 k-points, bands at 4 k-points): 23 s on 16 vCPUs (AMD EPYC).", "Our DFT code, r²SCAN DFPT permittivity and Born charges with their ground state (24 atoms, 30 k-points): 36 min on 16 vCPUs (AMD EPYC).", "Our DFT code, r²SCAN DFPT Γ-point phonons with their ground state (24 atoms, 30 k-points): 6.2 h on 16 vCPUs (AMD EPYC).", "pydefect, finite-size charge corrections, 18 runs: 2 to 3 s each on 4 vCPUs (AMD EPYC), summing to 44 s.", "Its runs, timed or not, include those on the perfect crystal, and the semilocal search for the defect's structures."]}}